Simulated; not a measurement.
{"formula": "La2TiS5", "space_group": "Pnma", "property": "phonon spectrum", "method": {"name": "harmonic phonons by finite displacements in r²SCAN", "program": "The DFT code for the forces and phonopy 4.13 for the interpolation, with our own scripts for the force constants and sums", "known_error": "In our tests of r²SCAN on insulators without moments, the highest optical frequency at Γ, without any longitudinal shift, was typically 1.3% from the measured one (91 crystals) and the entropy at 298 K 1.2% (62), with nine in ten within about 6 and 4%, but one soft polar mode was 30% too low."}, "notes": ["The force constants are from frozen waves at 8 distinct wavevectors, on a superlattice that is at least 14 Å across.", "The LO–TO splitting is from Born charges and ε∞ found by perturbation theory with r²SCAN.", "The optical frequencies at Γ are without the shift of the longitudinal modes.", "The sums over the modes are given whether or not the crystal survives to each temperature, and leave out anharmonicity and thermal expansion.", "An instability between the calculated wavevectors could be missed, as could a weak one to a uniform strain.", "The Debye temperature is that of a Debye spectrum with the same mean frequency, and can lie far from the usual one, which rests on the sound waves.", "The dispersion's lines are in the reciprocal axes of the conventional cell, and run from Γ up to the wave that doubles the primitive cell. A point with * is interpolated, which is least sure for the lowest branches, and can make a real mode imaginary. At ζ = 0 the longitudinal modes have their shift for that direction. Only the lowest and the highest modes are listed, and … stands for the rest.", "Wavevectors q are in the reciprocal axes of the conventional cell."], "structure": {"cell": {"a": 11.31, "b": 8.161, "c": 7.338}, "sites": [["La", "8d", 0.1696, 0.0017, 0.0733], ["Ti", "4c", 0.0096, 0.25, 0.5744], ["S", "4c", 0.0077, 0.25, 0.933], ["S", "4c", 0.1907, 0.25, 0.3771], ["S", "4c", 0.2988, 0.25, 0.859], ["S", "8d", 0.0633, 0.5304, 0.6775]], "relaxed_in": "r²SCAN", "starting_structure": "a calculated one from the Alexandria database"}, "values": {"has_imaginary_modes": false, "highest_frequency_cm-1": 358, "optical_frequencies_at_gamma_cm-1": [58, 77, 78, 81, 84, 85, 87, 87, 90, 95, 95, 99, 103, 110, 112, 117, 117, 119, 120, 125, 127, 128, 130, 138, 140, 142, 150, 150, 151, 153, 161, 163, 168, 170, 170, 173, 178, 179, 183, 186, 187, 189, 190, 199, 208, 208, 208, 214, 218, 218, 219, 220, 223, 224, 224, 226, 228, 234, 239, 240, 245, 247, 252, 252, 253, 254, 256, 257, 259, 261, 262, 275, 275, 280, 280, 285, 293, 294, 295, 295, 298, 299, 304, 306, 307, 308, 314, 324, 325, 328, 332, 339, 351], "highest_longitudinal_frequency_at_gamma_cm-1": 358, "frequencies_at_zone_boundary_cm-1": {"q = (1/2, 0, 0)": [38, 38, 48, 48, 73, 73, 81, 81, 85, 85, 93, 93, 97, 97, 98, 98, 109, 109, 112, 112, 118, 118, 124, 124, 137, 137, 147, 147, 148, 148, 151, 151, 154, 154, 164, 164, 170, 170, 175, 175, 187, 187, 187, 187, 189, 189, 203, 203, 212, 212, 217, 217, 218, 218, 220, 220, 222, 222, 225, 225, 235, 235, 244, 244, 248, 248, 257, 257, 258, 258, 259, 259, 262, 262, 271, 271, 280, 280, 288, 288, 297, 297, 302, 302, 307, 307, 307, 307, 320, 320, 323, 323, 334, 334, 354, 354], "q = (0, 0, 1/2)": [52, 52, 70, 70, 79, 79, 86, 86, 86, 86, 92, 92, 99, 99, 100, 100, 106, 106, 113, 113, 113, 113, 128, 128, 132, 132, 142, 142, 145, 145, 155, 155, 156, 156, 161, 161, 165, 165, 166, 166, 170, 170, 184, 184, 185, 185, 200, 200, 216, 216, 219, 219, 221, 221, 225, 225, 227, 227, 235, 235, 237, 237, 242, 242, 247, 247, 248, 248, 264, 264, 266, 266, 266, 266, 269, 269, 278, 278, 290, 290, 291, 291, 301, 301, 309, 309, 311, 311, 317, 317, 321, 321, 330, 330, 344, 344], "q = (1/2, 0, 1/2)": [58, 58, 74, 74, 78, 78, 80, 80, 88, 88, 89, 89, 97, 97, 101, 101, 108, 108, 114, 114, 121, 121, 132, 132, 136, 136, 138, 138, 146, 146, 148, 148, 153, 153, 164, 164, 164, 164, 166, 166, 173, 173, 179, 179, 186, 186, 199, 199, 217, 217, 218, 218, 221, 221, 225, 225, 226, 226, 231, 231, 239, 239, 242, 242, 247, 247, 248, 248, 261, 261, 263, 263, 270, 270, 273, 273, 281, 281, 292, 292, 293, 293, 295, 295, 309, 309, 312, 312, 316, 316, 320, 320, 334, 334, 343, 343], "q = (1/2, 1/2, 0)": [61, 61, 61, 61, 71, 71, 71, 71, 98, 98, 98, 98, 108, 108, 108, 108, 117, 117, 117, 117, 124, 124, 124, 124, 131, 131, 131, 131, 145, 145, 145, 145, 154, 154, 154, 154, 166, 166, 166, 166, 188, 188, 188, 188, 200, 200, 200, 200, 209, 209, 209, 209, 224, 224, 224, 224, 228, 228, 228, 228, 240, 240, 240, 240, 253, 253, 253, 253, 259, 259, 259, 259, 270, 270, 270, 270, 280, 280, 280, 280, 294, 294, 294, 294, 317, 317, 317, 317, 326, 326, 326, 326, 339, 339, 339, 339], "q = (0, 1/2, 0)": [63, 63, 63, 63, 72, 72, 76, 76, 88, 88, 104, 104, 105, 105, 106, 106, 117, 117, 117, 117, 118, 118, 124, 124, 125, 125, 136, 136, 141, 141, 147, 147, 152, 152, 162, 162, 164, 164, 167, 167, 185, 185, 191, 191, 200, 200, 201, 201, 208, 208, 209, 209, 219, 219, 226, 226, 227, 227, 234, 234, 242, 242, 246, 246, 249, 249, 253, 253, 258, 258, 258, 258, 268, 268, 268, 268, 275, 275, 279, 279, 296, 296, 299, 299, 310, 310, 318, 318, 326, 326, 331, 331, 336, 336, 336, 336], "q = (0, 1/2, 1/2)": [68, 68, 74, 74, 76, 76, 78, 78, 89, 89, 93, 93, 102, 102, 105, 105, 114, 114, 116, 116, 127, 127, 128, 128, 131, 131, 131, 131, 149, 149, 151, 151, 156, 156, 157, 157, 166, 166, 167, 167, 170, 170, 172, 172, 199, 199, 202, 202, 212, 212, 213, 213, 223, 223, 226, 226, 228, 228, 229, 229, 238, 238, 241, 241, 248, 248, 250, 250, 261, 261, 262, 262, 267, 267, 269, 269, 278, 278, 282, 282, 290, 290, 302, 302, 304, 304, 315, 315, 323, 323, 329, 329, 332, 332, 336, 336], "q = (1/2, 1/2, 1/2)": [73, 73, 73, 73, 75, 75, 75, 75, 88, 88, 88, 88, 102, 102, 102, 102, 120, 120, 120, 120, 128, 128, 128, 128, 132, 132, 132, 132, 149, 149, 149, 149, 157, 157, 157, 157, 166, 166, 166, 166, 171, 171, 171, 171, 201, 201, 201, 201, 210, 210, 210, 210, 225, 225, 225, 225, 228, 228, 228, 228, 236, 236, 236, 236, 248, 248, 248, 248, 261, 261, 261, 261, 272, 272, 272, 272, 280, 280, 280, 280, 300, 300, 300, 300, 308, 308, 308, 308, 325, 325, 325, 325, 334, 334, 334, 334]}, "dispersion_cm-1": {"(ζ, 0, 0)": {"ζ = 0": [0, 0, 0, 58, 77, 78, 81, 84, 85, 87, 87, 91, 95, 95, 99, 103, 112, "…", 328, 332, 333, 351, 358], "ζ = 1/4*": [20, 25, 38, 53, 67, 79, 83, 83, 86, 86, 90, 94, 94, 97, 99, "…", 325, 333, 334, 352, 357], "ζ = 1/2": [38, 38, 48, 48, 73, 73, 81, 81, 85, 85, 93, 93, 97, 97, 98, 98, 109, 109, 112, 112, 117, 117, 124, 124, 137, 137, 147, 147, 148, 148, "…", 307, 307, 320, 320, 323, 323, 334, 334, 354, 354]}, "(0, ζ, 0)": {"ζ = 0": [0, 0, 0, 58, 77, 78, 81, 84, 85, 87, 87, 90, 95, 95, 101, 103, 110, "…", 328, 332, 339, 342, 351], "ζ = 1/4*": [34, 34, 57, 63, 75, 78, 80, 81, 82, 84, 92, 95, 96, 104, 106, 107, "…", 329, 332, 337, 340, 346], "ζ = 1/2": [63, 63, 63, 63, 72, 72, 76, 76, 88, 88, 104, 104, 105, 105, 106, 106, 117, 117, 117, 117, 118, 118, 124, 124, 125, 125, 136, 136, 141, 141, 147, 147, "…", 318, 318, 326, 326, 331, 331, 336, 336, 336, 336]}, "(0, 0, ζ)": {"ζ = 0": [0, 0, 0, 58, 77, 78, 81, 84, 85, 87, 87, 90, 95, 95, 99, 103, 110, "…", 325, 328, 332, 339, 351], "ζ = 1/4*": [30, 38, 56, 59, 78, 80, 81, 85, 86, 86, 90, 91, 94, 95, 98, "…", 323, 329, 331, 340, 349], "ζ = 1/2": [52, 52, 70, 70, 79, 79, 86, 86, 86, 86, 92, 92, 99, 99, 100, 100, 106, 106, 113, 113, 113, 113, 128, 128, 132, 132, 141, 141, 145, 145, "…", 311, 311, 317, 317, 321, 321, 330, 330, 344, 344]}}, "density_of_states": {"bin_width_cm-1": 20, "percent_of_modes": [0, 0, 2, 5, 7, 8, 7, 7, 8, 5, 7, 10, 8, 8, 5, 6, 6, 1]}, "mean_frequency_cm-1": 199, "mean_frequency_by_element_cm-1": {"La": 115, "Ti": 213, "S": 230}, "debye_temperature_of_the_mean_frequency_K": 382, "widest_gap_cm-1": 0, "zero_point_energy_meV_per_atom": 37.1, "vibrational_free_energy_meV_per_atom": {"50 K": 37, "100 K": 34, "200 K": 18, "298 K": -7, "600 K": -129, "1000 K": -348}, "vibrational_entropy_J_per_K_mol_atoms": {"50 K": 2.3, "100 K": 8.7, "200 K": 20.8, "298 K": 29.5, "600 K": 46.2, "1000 K": 58.7}, "isochoric_heat_capacity_J_per_K_mol_atoms": {"50 K": 5.3, "100 K": 13.5, "200 K": 20.7, "298 K": 22.9, "600 K": 24.4, "1000 K": 24.7}, "isochoric_specific_heat_at_298_K_J_per_g_K": 0.376, "mean_on_site_force_constant_N_per_m": {"La": 126, "Ti": 147, "S": 109}, "rms_displacement_along_one_axis_at_298_K_Å": {"La": 0.08, "Ti": 0.083, "S": 0.086}, "rms_displacement_along_one_axis_at_0_K_Å": {"La": 0.035, "Ti": 0.045, "S": 0.051}, "rms_displacement_by_axis_at_298_K_Å": {"La": {"a": 0.085, "b": 0.071, "c": 0.083}, "Ti": {"a": 0.078, "b": 0.091, "c": 0.08}, "S": {"a": 0.09, "b": 0.083, "c": 0.087}}}, "ground_state": {"method": "r²SCAN", "program": "dft", "energy_above_hull_meV_per_atom": 17, "magnetic_order": "none"}, "notes_on_the_results": {"notes": ["The zone's boundary is listed only where a wave doubles the cell. The softest mode there has 65% of its kinetic energy on La and 28% on S, and moves the atoms mostly along c. La moves furthest.", "The spectrum has no gap wider than 6 cm⁻¹.", "The remaining notes are on the crystal's structure and ground state.", "At its size, the gap in r²SCAN is typically 20 to 40% too narrow, by our tests, and can be under half the real one."]}, "run_times": {"this_property": ["r²SCAN single point, 121 runs: from 20 s (32 atoms, 64 k-points) to 3.6 min (64 atoms, 32 k-points) on 16 vCPUs, summing to 3.6 h.", "r²SCAN DFPT permittivity and Born charges with their ground state (32 atoms, 36 k-points, further k-points of its own for the field's response): 2.7 min on 16 vCPUs (Intel Xeon).", "phonopy, phonon spectrum and thermal properties from given force constants (32 atoms): 6 s on 4 vCPUs (AMD EPYC).", "phonopy, phonon density of states from given force constants (32 atoms): 3 s on 4 vCPUs (AMD EPYC).", "phonopy, phonon dispersion from given force constants (32 atoms): 1 s on 4 vCPUs (AMD EPYC).", "Together these used 59 vCPU-hours."]}}